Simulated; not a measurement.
{"formula": "Hf2NbSn", "space_group": "P4/mmm", "property": "Mössbauer parameters", "of": {"nucleus": "119Sn"}, "method": {"name": "r²SCAN", "program": "dft", "known_error": "In our tests its isomer shifts missed 27 measured ones by 0.12 mm/s on average, and its splittings were typically a quarter off, and too large for tin(II)."}, "notes": ["The parameters are for atoms at rest. Velocities are for the γ ray of 23.87 keV. The splitting has the sign of eQVzz, for the excited level's tabulated quadrupole moment Q of −132 mb (Stone, IAEA, INDC(NDS)-0833, 2021).", "The isomer shift is against CaSnO₃ or SnO₂, from the density at the nucleus by a straight line that is fitted to the measured shifts of 27 sites. How well it ranks similar crystals hasn't been tested.", "Spin–orbit coupling is left out, which can move the gradients at and beside Hf and Sn. In our tests it moved some heavy elements' by next to nothing, and Bi's in Bi₂Se₃ by over half."], "values": {"sites": {"Sn": {"isomer_shift_mm_per_s": 1.62, "quadrupole_splitting_mm_per_s": 0.36, "Vzz_1e21_V_per_m2": -4.38, "asymmetry": 0, "Vzz_axis": "along c (towards a neighbouring Nb)"}}}, "structure": {"cell": {"a": 3.603, "c": 6.39}, "sites": [["Hf", "2g", 0, 0, 0.2383], ["Nb", "1c", 0.5, 0.5, 0], ["Sn", "1d", 0.5, 0.5, 0.5]], "relaxed_in": "r²SCAN", "starting_structure": "a calculated one from the Open Quantum Materials Database"}, "ground_state": {"method": "r²SCAN", "program": "dft", "energy_above_hull_meV_per_atom": 6, "magnetic_order": "none"}, "notes_on_the_results": {"notes": ["By Löwdin's projections, Sn's valence shell holds 1.27 s and 3.07 p electrons, of which the p orbital along the axis of Vzz holds 1.06 electrons, and the two across it 1.01 each on average. These counts move charge from anions to cations, so they compare only between sites with like neighbours, and to about 0.03 electron. In our tests an imbalance of under 0.2 electron followed the gradient poorly. In a few test crystals an s electron was worth about +3.6 mm/s of shift, and a p electron −0.4."]}, "run_times": {"this_property": ["r²SCAN single point with electric field gradients (4 atoms, 11,616 k-points): 20 s on 16 vCPUs (AMD EPYC).", "r²SCAN single point with electric field gradients (4 atoms, 4,608 k-points): 30 s on 4 vCPUs (AMD EPYC).", "r²SCAN single point (4 atoms, 2,592 k-points): 25 s on 4 vCPUs (AMD EPYC).", "Together these used 9.0 vCPU-minutes."]}}